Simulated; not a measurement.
{"formula": "In3GaO6", "space_group": "Ia-3", "property": "point defect", "of": {"defect": "Sm on In's site"}, "method": {"name": "r²SCAN supercell at one k-point, searched from several starting structures in PBEsol, relaxed in VASP, given its energies by single points in our DFT code, corrected for its size, and set against HSE06's band edges, with the 4f electrons of Sm held in the core, as many as Sm³⁺ has", "program": "VASP 6.6.1 for the supercells' structures, with our DFT code for their energies, our DFT code for the band edges and the permittivity, and pydefect 0.10.1 for the correction", "known_error": "This sort of defect wasn't checked systematically, but donors' levels deeper than 0.1 eV were 0.4 eV from measured ones on average, and anion vacancies' 0.6 eV; any level at which the 4f shell of Sm gains or loses an electron is missing, and so is any charge that needs one; formation energies were 0.5 eV off for Schottky and Frenkel pairs, nearly all in halides, and a like calculation of neutral oxygen vacancies was 0.8 eV off. All those tests but the oxygen vacancies' had VASP's energies for the supercells, and not our DFT code's. The cells weren't relaxed again in our DFT code, which would usually change the energies only slightly."}, "notes": ["The 4f electrons of Sm are held in the core, so any band edge, level or trapping that they would bring is left out.", "O₂ is taken as no richer than at 1000 K and 1 bar, and all else is at 0 K.", "An electron that might trap itself beside it wasn't sought. Only the nearest neighbours are listed, so longer bonds may be left out. HSE06 often makes so wide a gap too narrow, by a few tenths of an eV or, in the widest, by over 2 eV, so levels may lie further from one edge or both than is given, and one just inside the true gap may be missed. The edges' error also passes into the formation energies of charged states, and of those with a shallow or localised carrier.", "The remaining notes are on the crystal's structure and ground state.", "The gap of an oxide of Zn, Cd, In or tetravalent Sn in r²SCAN is often half the real one."], "caution": "Some of these results are doubtful; see the notes after them.", "values": {"host_band_gap_eV": 2.75, "stable_charges": null, "transition_levels": null, "formation_energy_with_fermi_level_at_valence_band_top_eV": {"0": 1.33}, "formation_energy_with_fermi_level_in_mid_gap_eV": 1.33, "growth_for_these_energies": {"favours_the_defect": "most", "chemical_potentials_from_elements_at_0_K_eV": {"Sm": -5.23, "In": 0.0}, "in_equilibrium_with": ["the phases into which the crystal would decompose, in its place", "solid In₂O₃ from the Materials Project", "solid Sm₃Ga₅O₁₂ from the Materials Project"]}}, "structure": {"cell": {"a": 9.935}, "sites": [["In", "24d", 0.2864, 0, 0.25], ["Ga", "8a", 0, 0, 0], ["O", "48e", 0.0868, 0.1331, 0.6291]], "relaxed_in": "r²SCAN", "starting_structure": "an ordered model of a disordered alloy, made by putting other elements into a structure from the Materials Project or the Crystallography Open Database and relaxing it with the learned potential PET-OMat"}, "ground_state": {"method": "r²SCAN", "program": "our DFT code", "energy_above_hull_meV_per_atom": 39, "magnetic_order": "none"}, "notes_on_the_results": {"notes": ["Charges from +2 to −2 were calculated, in a supercell of 80 atoms whose images lie 9.9 Å apart. There, at one mean-value k-point, away from Γ, VASP relaxed 14 defect structures with PBEsol, and then, with r²SCAN, the best at each charge that the defect held. A relaxation stops, often at its first step in the second functional, once it is predicted to gain under 4 meV more in the first or 8 meV in the second, and that gain is counted. One that runs out of steps may have up to 50 meV left. The size correction (after Kumagai and Oba) uses a static permittivity of 11.2.", "Aligned by the mean electrostatic potential, HSE06's valence-band top lies 0.74 eV below r²SCAN's, and its conduction-band bottom 0.23 eV above r²SCAN's, whose gap is 1.78 eV with the supercell's settings. Unless it is said below, a deep level stays put while those edges move, so its depth changes by that edge's shift.", "The formation energies and levels are from single points in our DFT code with r²SCAN, at the same k-point, on the structures that VASP relaxed: the perfect cell's and the defect's at charges of +2 and 0, and also as the trapped hole distorts it. The elements' energies are our DFT code's too, as the chemical potentials are. The structures, the spins, the orbitals that decide which states count and the relaxation that follows a capture are VASP's. So are r²SCAN's own gap and band edges above, and the energy by which the perfect crystal traps a carrier, which therefore compares only roughly with the energies here. Our DFT code holds the 4f electrons of Sm in the core too, with an f projector that was set by agreement with VASP.", "At a charge of 0, it has 6 O at 2.26 to 2.33 Å, where In had 6 O at 2.13 to 2.22 Å. At a charge of +1 the defect has the localised hole. It is shared by two O, which close from 2.81 to 2.55 Å and hold 42% and 33% of its orbital.", "At a charge of +2 it or the atoms near it can rearrange, but the best such structure that was found misses being stable by 0.04 eV where it comes nearest: it has 6 O at 2.22 to 2.28 Å, where In had 6 O at 2.13 to 2.22 Å, and 2 O atoms have moved 0.7 to 0.8 Å off their sites.", "These energies put the crystal 39 meV per atom above its competing phases of other formulas, so it is taken as level with them, which narrows the chemical potentials' range or fixes them.", "The following capture's numbers are only for information, and aren't settled, since the energy of one of its two charges isn't. At a charge of +1 the defect can capture an electron from the conduction-band bottom, which frees 2.26 eV. The atoms then move, by 2.4 amu^½ Å in mass-weighted distance, and give 0.88 eV to phonons, so the emission peaks at 1.39 eV. Of that relaxation, 0.24 eV is the correction for the cell's size, mostly for the ions' polarisation beyond it. The motion and its forces are only those within the cell. By the forces that set off that motion, the phonons' mean energy is 52 meV, and so the Huang–Rhys factor is 17. That makes the band 0.50 eV wide at half its height in the cold, and 0.57 eV at 300 K. The two states' parabolas cross 0.55 eV up, which is the classical barrier to capture without light. Any error in HSE06's gap passes into these energies.", "A hole traps itself beside it by 0.49 eV, and in the perfect crystal by 0.35 eV, both by VASP, so the defect hardly binds it, and the energy and levels at a charge of +1 aren't counted.", "These numbers aren't settled, and are only for information. With the Fermi level at the valence-band top, the formation energy came out at 0.89 eV at a charge of +2 and 0.85 eV at +1. A localised carrier's energy is from an orbital of the distorted cell without it, and moves with its band edge from r²SCAN to HSE06. Counted from the valence-band top, the runs put the level (+1/0) at 0.48 eV.", "With two or more holes, this defect may have a lower structure than the search found, since the atoms around it can then bond or move in more ways than were tried. So the values that this is likeliest to change aren't given, and the others are for the structures that were found.", "The remaining notes are on the crystal's structure and ground state.", "Another structure of this formula, one from Alexandria in space group R-3, lies 19 meV per atom below the crystal."]}, "run_times": {"this_property": ["Our DFT code, r²SCAN single point, 2 runs: 15 s (40 atoms, 3×3×3 k-mesh) and 35 s (80 atoms, 1 k-point) on 4 vCPUs (Intel Xeon).", "Our DFT code, r²SCAN single point, 3 runs (80 atoms, 1 k-point): from 41 s to 42 s (charged cell) on 16 vCPUs (Intel Xeon), summing to 2.1 min.", "Our DFT code, HSE06 single point with band energies (40 atoms, 3×3×3 k-mesh, bands at 2 k-points): 2.5 min on 16 vCPUs (AMD EPYC).", "Our DFT code, r²SCAN single point with band energies, 2 runs (40 atoms, 32 k-points): 28 s (bands at 4 k-points) and 50 s (bands at 12 k-points) on 4 vCPUs.", "Our DFT code, r²SCAN DFPT Γ-point phonons, permittivity and Born charges with their ground state (40 atoms, 32 k-points, 32-point k-mesh for the density and further k-points of its own for the field's response): 2.5 min on 16 vCPUs (AMD EPYC).", "pydefect, finite-size charge corrections, 21 runs: 2 to 5 s each on 4 vCPUs (AMD EPYC), summing to 62 s.", "Its runs, timed or not, include those on the perfect crystal, and any on an element, but not those behind its hull of competing phases."]}}